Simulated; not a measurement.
{"step": "MoO2Cl2* → MoO2Cl* + Cl*", "covered_by": "O*, 12 in the cell, or 10.7 a nm²", "face": "Mo(110)", "about": "Part of a network of reactions for the thermal atomic layer deposition of Mo on itself. The slab was cut from the crystal at rev-vdW-DF2's lattice (a = 3.149 Å), and is 6.7 Å thick, with its lowest 50% of atoms held. In rev-vdW-DF2's tests of this slab with Cl, CO and an adatom, a finer k-mesh than the energies' moved an energy of adsorption by up to 0.03 eV (1.5%), a wider cell (where the site was the same) by 0.02 eV (0.8%), and more held layers by 0.02 eV (0.9%), where the percentages are of those energies' mean size. ", "method": "Plane-wave PAW DFT in our DFT code. rev-vdW-DF2 made the structures and vibrations, from starts that learned potentials proposed, and r²SCAN+rVV10, optB88-vdW and RPBE are single points on those structures. optB88-vdW is close kin to rev-vdW-DF2, so their agreement shows little. RPBE has no dispersion, so it binds large fragments too weakly, to the slab and to each other. A star marks what is adsorbed. Energies are electronic, with no zero-point energy unless they say so. PET-MAD ran with D3 dispersion. The slab is Mo64, with its lowest 32 atoms held, in a cell of 1.12 nm² by 25 Å, with a dipole correction. Its k-mesh is 2×2 shifted for structures and 3×3 for energies, which are extrapolated from a Gaussian smearing of 0.2 eV. Each energy had a search for lower electronic states. rev-vdW-DF2's also tested for a magnet, and the other methods have spin only where it found one. In a bond or a structure the slab's atoms are marked (s) and the layer's (l), and z is from the slab's highest atom under the layer alone. Atoms count as bonded within 1.22 times the sum of their covalent radii plus 0.1 Å, and hollows of different stacking aren't told apart. Wavenumbers are with the slab held still, so by the reduced mass the stretch of a bond to one of its atoms is too low, by up to about half where that atom is much the lighter. The layer is held still too, so the stretch of a heavy atom's bond to one of its light atoms can be several times too low. The layer's copies are spectators, and whatever the equation names is added to them. Every structure has that same count, which stay whole on the slab but are arranged anew, and its energy is taken against the layer alone, as its own search arranged it, which needn't be the lowest way. What is added can squeeze the spectators into the rest of a small cell, which can cost more than on a wide face at this coverage. Only a metal atom that is added, bare or in a complex, may bond to spectators, and not if one of its ligands is their like. Any other bond to one counts as another species, and so as another step. Whether such a layer would form, or last at a process's temperature, isn't tested here. Each reactant and product is at its lowest found, in a cell of its own with the whole layer. But MoO2Cl2* was sought by landing the free molecule, so a lower form may lie behind a barrier. A path may pass through such a form, and the values still count from the given one.", "the_layer_alone_in_rev-vdW-DF2": {"copies_by_their_bonds": {"O to 3 Mo": 11, "O to 4 Mo": 1}}, "search": "The learned potential PET-MAD began 18 scans and 40 guesses with the bonds half made, tried tops in 64 further arrangements of the spectators, and refined the lowest. Another search began from a low pose of MoO2Cl2* that DFT had relaxed. DFT tried only the lowest few paths, and a lower one may exist. Moves between sites, of the spectators too, are taken to be faster than the step.", "known_errors": ["Against 15 barriers of small molecules on Ru, Rh, Ir and NiAl, derived from measurements (three are those of functionals that match molecular beams, one of them RPBE), the mean absolute error was 0.41 eV (46% of the mean size) in rev-vdW-DF2, 0.50 (55%) in r²SCAN+rVV10, 0.35 (39%) in optB88-vdW and 0.16 (18%) in RPBE. On average rev-vdW-DF2 put the 7 from the gas 0.56 eV (77%) too low, the 5 splittings on the surface 0.29 eV (31%) too low and the 3 recombinations 0.28 eV (22%) too high. In rev-vdW-DF2, 29 differences between them of over 0.2 eV (0.87 on average) were 58% off, and 86% had the right sign. So rev-vdW-DF2 missed our pass mark (0.2 eV and 25%, with differences under 50% off and 85% right in sign). RPBE met it. Trends between faces are barely tested. No measured case had a halogen, a precursor or a large ligand, or was on Mo or a silicide.", "In all 26 whole reactions that were checked against tabulated enthalpies (of metal halides, carbonyls and RuO₄), all four methods put the way from the gaseous precursor to the film too far uphill, by a mean 1.6 to 1.9 eV a molecule (47% to 57% of the mean size). Their spread doesn't show this error, and how it's shared among the steps is unknown.", "That check is of clean faces. Among spectators only two values were checked, water's binding among O on Ru and CO's barrier to burning among O on Rh (with 0.44 of a layer, against the measured 0.5), and the mean absolute error was 0.18 eV (20% of the mean size) in rev-vdW-DF2, 0.33 (37%) in r²SCAN+rVV10, 0.18 (21%) in optB88-vdW and 0.27 (30%) in RPBE. These are too few for a pass.", "A lower arrangement may exist. A fragment that is no step's reactant has seldom had such a start.", "Of 161 random states and tops on covered faces, a search twice as long from another seed found one lower by over 0.1 eV for 29 (18%), by 1.12 eV at most, and only a higher one for 25. It found one for 1 of the 2 that had none.", "In 14 random cases with no spin in the narrower cells, VASP's r²SCAN+rVV10 gave the saddles' heights over their two ends within 0.008 eV of this program's on average (1.0% of their mean size), and 0.04 eV at worst."], "outcome": "The top is a saddle that was converged on DFT's forces, with a negative curvature along its mode. DFT relaxations from its two sides gave the structures before and after it. Those could stop at 0.05 eV/Å, so either may be a shelf and no true minimum. It's the highest point of a path of several stages, not all of which DFT followed. ", "top_above_the_reactants_eV": {"covered": {"rev-vdW-DF2": 0.1, "r²SCAN+rVV10": 0.24, "optB88-vdW": 0.1, "RPBE": 0.04, "range": "0.20 eV, 167% of their mean size (0.14 eV without RPBE)"}}, "top_above_the_free_molecule_eV": {"covered": {"rev-vdW-DF2": -2.66, "r²SCAN+rVV10": -3.17, "optB88-vdW": -2.58, "RPBE": -0.48, "range": "2.69 eV, 121% of their mean size (0.59 eV without RPBE)", "signs": "agree"}, "clean": {"rev-vdW-DF2": -4.68, "r²SCAN+rVV10": -5.19, "optB88-vdW": -4.69, "RPBE": -2.68}}, "entrance": "PET-MAD pressed the molecule through the layer onto the slab and lifted it off in several ways, and DFT relaxed only the highest point of the lowest one or two, with the height of its centre held and springs that keep its bonds from stretching far, which can raise it. A point whose layer then moved by over 0.8 Å is passed over, so the easiest way in may be lower. It lay 2.9 Å from the slab, and at -0.06 eV against the free molecule in rev-vdW-DF2. So no clear barrier over the gas was seen, but the potential may hide one further in. In rev-vdW-DF2 it takes 0.6 eV/Å to hold it there, so it's on a steep slope, and the top lies elsewhere.", "rates": {"about": "By transition-state theory, at kT/h over the highest in free energy of the top and the two sides, with no tunnelling, diffusion or count of equivalent paths. Where two fragments meet, a constant is per site, and is to be multiplied by both coverages. The adsorbate's atoms vibrate harmonically on a rigid slab, with imaginary modes and those under 50 cm⁻¹ raised to that, which understates the entropy of what is loosely bound. They leave out the layer's own vibrations and the entropy of its arrangements. The products apart have no energy here, so no rise to them is counted.", "°C": [200, 300, 400], "forward": {"rev-vdW-DF2_zero_point_change_to_the_top_eV": 0.0, "rev-vdW-DF2_prefactor_over_the_top_at_300_°C_per_s": "2.4e+12", "log10_rate_constant_per_s": {"rev-vdW-DF2": [11.3, 11.5, 11.6], "r²SCAN+rVV10": [9.7, 10.2, 10.5], "optB88-vdW": [11.3, 11.5, 11.6], "RPBE": [12.0, 12.0, 12.1], "range": [2.3, 1.8, 1.6], "range_without_RPBE": [1.6, 1.3, 1.1]}}, "from_the_gas": {"about": "Of an ideal gas that is trapped at every collision, and then either leaves or takes this step, on 15 sites a nm². It assumes a free way to where the path begins, which may be a ready hole in the layer, so the real chance may be orders of magnitude lower.", "collisions_per_site_and_s_at_10_Pa": [5700.0, 5200.0, 4800.0], "log10_chance_per_collision_if_the_way_in_is_free": {"rev-vdW-DF2": [0.0, 0.0, 0.0], "r²SCAN+rVV10": [0.0, 0.0, 0.0], "optB88-vdW": [0.0, 0.0, 0.0], "RPBE": [-1.4, -2.1, -2.6], "range": [1.4, 2.1, 2.6], "range_without_RPBE": [0.0, 0.0, 0.0]}}}, "in_rev-vdW-DF2": {"apart": {"MoO2Cl2*": "Mo to 3 Mo; Cl to 2 Mo; O to 3 Mo (×2)", "Cl*": "Cl to 3 Mo"}, "along_the_path": {"before": {"eV_against_the_top_on_the_structures_mesh": -0.1, "parting_Mo1–Cl3_Å": 2.63, "bonded": "Mo to 3 Mo; Cl to 2 Mo; O to 3 Mo; O to 2 Mo"}, "top": {"eV_against_the_top_on_the_structures_mesh": 0.0, "parting_Mo1–Cl3_Å": 2.92, "bonded": "Mo to 4 Mo; Cl to 3 Mo; O to 3 Mo; O to 1 Mo"}, "after": {"eV_against_the_top_on_the_structures_mesh": -0.03, "parting_Mo1–Cl3_Å": 3.17, "bonded": "Mo to 4 Mo; Cl to 3 Mo; O to 3 Mo; O to 1 Mo"}}, "at_the_top": {"bonds_to_the_slab_Å": {"Mo1–Mo(s)": [2.61, 2.67, 2.99, 3.39], "Cl3–Mo(s)": [2.5, 2.59, 2.79], "O4–Mo(s)": [2.03, 2.12, 2.31], "O5–Mo(s)": [2.15]}, "own_bonds_Å": {"Mo1–Cl2": 2.25, "Mo1–Cl3": 2.92, "Mo1–O4": 2.06, "Mo1–O5": 1.77}, "bader_charge_e": -1.44, "bader_charges_e": {"Mo1": 1.42, "Cl2": -0.43, "Cl3": -0.49, "O4": -1.06, "O5": -0.88}, "work_function_eV": {"the_layer_alone": 5.94, "with_it": 6.08}, "wavenumbers_cm-1": "29 67 71 108 138 173 188 222 250 337 384 409 453 527 767", "to_the_nearest_spectators_Å": ["O5–O(l) 2.48", "O4–O(l) 2.68", "O5–O(l) 2.71"], "structure_Å": "Mo1 0.00 0.00 2.00; Cl2 1.23 1.03 3.58; Cl3 2.31 -1.78 1.89; O4 -0.38 -1.87 1.21; O5 -1.69 0.56 1.98; Mo(s) -1.68 -1.16 -0.19; Mo(s) -2.49 1.40 0.18; Mo(s) 1.05 -1.13 -0.17; Mo(s) 0.35 1.48 -0.12; Mo(s) 1.98 -3.71 -0.11; Mo(s) 3.79 -1.04 -0.10; Mo(s) -0.74 -3.73 -0.10; O(l) -4.01 0.49 1.12; O(l) -3.05 -2.03 1.05; O(l) -2.07 3.11 1.15"}}, "doubts": ["Some of these results are doubtful; see the notes after them."], "notes_on_the_results": {"doubts": ["In rev-vdW-DF2 1 of 5 starts of MoO2Cl2* didn't stay as they were. The lowest of those became MoO2Cl* + Cl*, 0.19 eV above the given state, which may be short-lived.", "On PET-MAD 9 of 56 starts of MoO2Cl2* broke up, so it may split where it reaches the slab, as most of those starts put it in a ready hole in the layer. Its state is only the lowest that stayed whole.", "On PET-MAD 51 of 64 starts of MoO2Cl2* on the clean face broke up, so it may split as it lands. Its state is only the lowest that stayed whole.", "On a rigid slab the saddle has no imaginary mode, so its lowest one is left out of the rates."]}, "run_times": ["a search for a fragment's layers with the learned potential PET-MAD (89 atoms): 1,288 s on 16 vCPUs (AMD EPYC).", "anneals by molecular dynamics, and relaxations with a learned potential, and not DFT (76 atoms): 125 s on one shared H100.", "relaxations with a learned potential, and not DFT (76 atoms): 2 s on one shared H100.", "rev-vdW-DF2 relaxation of a slab in our DFT code, 5 runs (76 atoms): 40 to 78 s each on 16 vCPUs (AMD EPYC, Intel Xeon).", "rev-vdW-DF2 single point on a slab in our DFT code, with a search for lower electronic states, 4 runs (76 to 81 atoms): 20 to 499 s each on 16 vCPUs (AMD EPYC, Intel Xeon).", "a search for a fragment's poses with the learned potential PET-MAD (69 atoms): 303 s on 16 vCPUs (AMD EPYC).", "a search for a step's saddles with the learned potential PET-MAD, 5 runs (69 to 81 atoms): 348 to 1,574 s each on 16 vCPUs (AMD EPYC, Intel Xeon).", "a search for a fragment's poses among spectators with the learned potential PET-MAD (81 atoms): 381 s on 16 vCPUs (AMD EPYC).", "rev-vdW-DF2 search for a saddle and its ends in our DFT code, with the learned potential PET-MAD choosing the steps, 3 runs (81 atoms): 460 to 1,792 s each on 16 vCPUs (AMD EPYC, Intel Xeon).", "r²SCAN+rVV10 single point on a slab in our DFT code, with a search for lower electronic states, 2 runs (76 to 81 atoms): 150 to 254 s each on 16 vCPUs (AMD EPYC, Intel Xeon).", "optB88-vdW single point on a slab in our DFT code, with a search for lower electronic states, 2 runs (76 to 81 atoms): 68 to 83 s each on 16 vCPUs (AMD EPYC, Intel Xeon).", "RPBE single point on a slab in our DFT code, with a search for lower electronic states, 2 runs (76 to 81 atoms): 35 to 198 s each on 16 vCPUs (AMD EPYC, Intel Xeon).", "rev-vdW-DF2 force constants of an adsorbate by finite differences in our DFT code (81 atoms): 725 s on 16 vCPUs (Intel Xeon)."]}